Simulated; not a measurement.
{"formula": "SrY2Ga6", "space_group": "P6/mmm", "property": "relaxed structure and formation energy", "method": {"name": "r²SCAN", "program": "dft", "known_error": "On alloys and other crystals with few anions or none in our tests, it missed measured formation enthalpies by 0.05 eV per atom and volumes by 1.5% on average. Its competing phases and elements may have used any of our builds. Put on one zero, their energies agreed within 0.13 meV per atom in nine of ten, but about one magnetic run in fifty ended in another state."}, "notes": ["A learned potential took the relaxation's first steps, and DFT finished it. No distortion of lower symmetry was looked for, except any that an order of spins or orbitals brings, so the crystal may be unstable against one.", "The hull is built from a list of measured and predicted phases of these elements, in the same method. Most of those were relaxed by a learned potential and then loosely by DFT, which in a few left the potential's cell as it was.", "In our tests the cohesive energies of 22 transition metals missed by 0.4 eV per atom on average, and a compound carries its elements' errors in proportion.", "The states at the Fermi level are averaged over about 0.1 eV.", "Our list of phases has no other structure of this formula, so none was compared."], "values": {"formation_energy_eV_per_atom": -0.683, "energy_above_hull_meV_per_atom": 33, "cohesive_energy_eV_per_atom": 3.69, "band_gap_eV": 0.0, "states_at_fermi_level_per_eV_per_atom": 0.39, "unenhanced_sommerfeld_coefficient_mJ_per_K2_per_mol_of_atoms": 0.91, "density_g_per_cm3": 5.68, "volume_Å3_per_atom": 22.21, "magnetic_order": "none", "dimensions_of_bonding": 3, "is_polar": false, "nearest_neighbours_Å": {"Ga–Ga": 2.39, "Y–Ga": 3.25, "Sr–Ga": 3.27}, "neighbours": {"Sr": "12 Ga at 3.27 Å", "Y": "12 Ga at 3.25 Å", "Ga": "3 Ga (1 at 2.39 and 2 at 2.46 Å), 4 Y at 3.25 Å and 2 Sr at 3.27 Å"}, "lowest_mixture_of_other_formulas": [{"formula": "YGa2", "space_group": "P6/mmm", "share_of_atoms": 0.667, "formation_energy_eV_per_atom": -0.773, "structure_is_from": "the Materials Project"}, {"formula": "SrGa2", "space_group": "P6/mmm", "share_of_atoms": 0.333, "formation_energy_eV_per_atom": -0.602, "structure_is_from": "the Materials Project"}], "energy_above_that_mixture_meV_per_atom": 33}, "structure": {"cell": {"a": 7.32, "c": 4.307}, "sites": [["Sr", "1a", 0, 0, 0], ["Y", "2c", "1/3", "2/3", 0], ["Ga", "6k", 0.3367, 0, 0.5]], "relaxed_in": "r²SCAN", "before_relaxation": {"source": "a calculated one from the Alexandria database", "space_group": "P6/mmm", "cell": {"a": 7.388, "c": 4.3}, "sites": [["Sr", "1a", 0, 0, 0], ["Y", "2c", "1/3", "2/3", 0], ["Ga", "6k", 0.3369, 0, 0.5]]}}, "notes_on_the_results": {"notes": ["The formation energy is relative to fcc Sr (ferromagnetic in r²SCAN, unlike the real metal; the moments lower that metal by about 8 meV per Sr atom), hcp Y (ferromagnetic in r²SCAN, unlike the real metal; the moments lower that metal by about 40 meV per Y atom) and α-Ga.", "No lower state came from starting with parallel or opposed spins."]}, "run_times": {"relaxation_and_ground_state": ["The learned potential PET-MAD, first guess at the structure, which DFT may not use (9 atoms): 13 s on 4 vCPUs (AMD EPYC).", "r²SCAN single point, 9 runs: from 7 s (9 atoms, 200 k-points, light settings) to 26 s (18 atoms, 100 k-points, spin-polarised, light settings) on 4 vCPUs, summing to 2.3 min.", "r²SCAN single point (18 atoms, 144 k-points, spin-polarised, light settings): 18 s on 16 vCPUs (AMD EPYC).", "r²SCAN relaxation (9 atoms, 225 k-points, 5 steps): 19 s on 4 vCPUs (Intel Xeon).", "r²SCAN single point with band energies (9 atoms, 243 k-points, bands at 116 k-points): 7 s on 16 vCPUs (AMD EPYC).", "Together these used 18 vCPU-minutes."]}}